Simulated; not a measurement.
{"formula": "La2TiNbN5", "space_group": "Cmc2_1", "property": "electric field gradients and quadrupole couplings", "method": {"name": "r²SCAN", "program": "dft", "known_error": "In our tests on 74 crystals, 83 quadrupole couplings of various elements lay typically 10% from the measured ones, and within 25% four times in five, though small ones can be far off."}, "notes": ["The gradients are for atoms at rest. Vzz is the tensor's principal value of largest size. A coupling is the size of eQVzz/h, for the isotope's tabulated quadrupole moment Q (Stone, IAEA, INDC(NDS)-0833, 2021). A site's number counts its element's sites in the structure's order."], "caution": "Some of these results are doubtful; see the notes after them.", "structure": {"cell": {"a": 3.361, "b": 13.988, "c": 10.683}, "sites": [["La", "4a", 0, 0.1056, 0], ["La", "4a", 0, 0.1355, 0.3824], ["Ti", "4a", 0, 0.453, 0.2303], ["Nb", "4a", 0, 0.2195, 0.6668], ["N", "4a", 0, 0.0508, 0.6432], ["N", "4a", 0, 0.2804, 0.0354], ["N", "4a", 0, 0.3157, 0.2888], ["N", "4a", 0, 0.3547, 0.6842], ["N", "4a", 0, 0.4967, 0.8929]], "relaxed_in": "r²SCAN", "starting_structure": "a calculated one from the Alexandria database"}, "values": {"sites": {"La1": {"Vzz_1e21_V_per_m2": -22.0, "asymmetry": 0.5, "isotope": "139La", "quadrupole_coupling_size_MHz": 110, "highest_NQR_line_MHz": 22.9}, "La2": {"Vzz_1e21_V_per_m2": -7.47, "asymmetry": 0.83, "isotope": "139La", "quadrupole_coupling_size_MHz": 37.2, "highest_NQR_line_MHz": 7.38}, "Ti": {"Vzz_1e21_V_per_m2": 8.08, "asymmetry": 0.23, "isotope": "49Ti", "quadrupole_coupling_size_MHz": 48.3, "highest_NQR_line_MHz": 10.3}, "Nb": {"Vzz_1e21_V_per_m2": -8.17, "asymmetry": 0.87, "Vzz_axis": "along b (towards a neighbouring N)", "isotope": "93Nb", "quadrupole_coupling_size_MHz": 63.2, "highest_NQR_line_MHz": 9.86}, "N1": {"Vzz_1e21_V_per_m2": -2.7, "asymmetry": 0.7, "isotope": "14N", "quadrupole_coupling_size_MHz": 1.33, "highest_NQR_line_MHz": 1.23}, "N2": {"Vzz_1e21_V_per_m2": 2.01, "asymmetry": 0.58, "isotope": "14N", "quadrupole_coupling_size_MHz": 0.993, "highest_NQR_line_MHz": 0.888}, "N3": {"Vzz_1e21_V_per_m2": -1.39, "asymmetry": 0.31, "isotope": "14N", "quadrupole_coupling_size_MHz": 0.688, "highest_NQR_line_MHz": 0.569}, "N4": {"Vzz_1e21_V_per_m2": -2.94, "asymmetry": 0.64, "isotope": "14N", "quadrupole_coupling_size_MHz": 1.45, "highest_NQR_line_MHz": 1.32}, "N5": {"Vzz_1e21_V_per_m2": -1.01, "asymmetry": 0.53, "isotope": "14N", "quadrupole_coupling_size_MHz": 0.499, "highest_NQR_line_MHz": 0.44}}}, "ground_state": {"method": "r²SCAN", "program": "dft", "energy_above_hull_meV_per_atom": 43, "magnetic_order": "none"}, "notes_on_the_results": {"notes": ["By Löwdin's projections, Nb's d orbitals hold 3.45 electrons, and dxy + dx²−y² − (dxz + dyz)/2 − dz² is −0.20, with z along the axis of Vzz. These counts move charge from anions to cations, so they compare only between sites with like neighbours, and to about 0.03 electron. A positive imbalance makes Vzz more positive, but uneven p orbitals, which aren't counted, often outweigh it.", "Where the asymmetry is near 1, Vzz's sign and axis say little.", "The remaining notes are on the crystal's structure and ground state.", "At its size, the gap in r²SCAN is typically 20 to 40% too narrow, by our tests, and can be under half the real one."]}, "run_times": {"this_property": ["r²SCAN single point with electric field gradients (18 atoms, 180 k-points): 37 s on 4 vCPUs (AMD EPYC).", "r²SCAN single point (18 atoms, 180 k-points): 62 s on 4 vCPUs (AMD EPYC).", "Together these used 6.6 vCPU-minutes."]}}